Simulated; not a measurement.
{"formula": "Ta4FePt", "space_group": "P4/mcc", "property": "magnetic moments under pressure", "method": {"name": "r²SCAN, from cells of slightly less and more volume with the shape and atoms relaxed, at 0 K", "program": "dft", "known_error": "In our tests of r²SCAN on three strongly magnetic metals, the net moment's fall with pressure was within 12% of the measured one in two of them, but three times too small in YFe₂, and in 29 crystals whose d ln m/d ln V was 1 or more, another meta-GGA found no magnetic order in half, and typically differed by a factor of two in the rest."}, "notes": ["The values leave out spin–orbit coupling.", "The remaining notes are on the crystal's structure and ground state.", "r²SCAN puts the magnetic metals Cr, Fe and Co too low in energy beside many of their compounds, so one that has been made can seem unstable, most of all where that element is among its competing phases.", "r²SCAN can give a metal moments that are too large, or that the real one lacks, and can choose the wrong order."], "values": {"log_moment_slope_with_log_volume": 5.17, "hydrostatic_bulk_modulus_GPa": 226}, "structure": {"cell": {"a": 6.263, "c": 5.082}, "sites": [["Ta", "8m", 0.1486, 0.3315, 0], ["Fe", "2a", 0, 0, 0.25], ["Pt", "2c", 0.5, 0.5, 0.25]], "relaxed_in": "r²SCAN", "starting_structure": "a calculated one from the Alexandria database"}, "ground_state": {"method": "r²SCAN", "program": "dft", "energy_above_hull_meV_per_atom": 95, "magnetic_order": "ferromagnetic"}, "notes_on_the_results": {"notes": ["With 2% less and more volume (steps of 0.02 in ln V), and the shape and atoms relaxed, in the same magnetic order, the pressure changes by +4.72 and −4.33 GPa, which is a bulk modulus of 226 GPa. Each 1% of volume changes a by 0.37% and c by 0.27%.", "The integral of the spin density's size, which is 0.34 μB per atom, changes by −10.28% when squeezed and by +10.39% when stretched, so d ln m/d ln V is 5.17. The net moment changes by −0.030 and +0.028 μB per formula unit."]}, "run_times": {"this_property": ["r²SCAN relaxation in a fixed cell, 7 runs (12 atoms, 432 k-points, spin-polarised): from 19 s (1 step) to 36 s (2 steps) on 16 vCPUs, summing to 3.0 min."]}}